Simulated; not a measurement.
{"property": "capture of carriers at a defect's level", "host": "monoclinic HfO₂", "formula": "HfO2", "space_group": "P2_1/c", "defect": "an interstitial H next to an interstitial H", "symbol": "H_i–H_i", "level": "(-1/-2)", "method": "Every value is calculated by DFT, and not measured, in our plane-wave PAW DFT code. Each is under its method's name: the screened hybrid HSE06; DD-r²SCAN, which is r²SCAN with a share of 1/ε∞ = 0.22 of unscreened exact exchange; the middle-range hybrid HISS; or plain r²SCAN, whose gap is too narrow. The cell has 144 sites, on r²SCAN's lattice, with one mean-value k-point and smooth cutoffs centred on 510 eV (HSE06 and HISS) and 540 eV (DD-r²SCAN and r²SCAN). Each charge's start came from a search of many sites, shapes and spins in r²SCAN and HSE06, on an earlier build. HSE06 relaxed those starts. To find two states that a downhill path joins, one charge's structure is then given the other charge and relaxed. Each method relaxed both states at those spins, and followed each along the line through the minima, with closed shells kept unpolarised. Lower electronic states were searched for at both minima's structures, and not at the other points. The points take a looser SCF tolerance than the default, which moved a test's energy by under 0.2 meV. Where the carrier leaves its orbital on the defect, the difference of the two curves is extended as a straight line. Levels have Kumagai and Oba's correction (Phys. Rev. B 89, 195205), and count from that method's own band edges. The ions beyond the cell are added, as a second vibration that a point charge displaces, to the relaxation energies, Huang–Rhys factors, light, barriers and cross-sections. Cross-sections follow Alkauskas, Yan and Van de Walle (Phys. Rev. B 90, 075202), on each method's anharmonic curves. All take HSE06's electron–phonon coupling with the bands within 26 meV of the edge, uncorrected for the cell's charge, and a point charge's Sommerfeld factor at HSE06's harmonic mean mass. That analysis is by our own code. There is no spin–orbit coupling, dispersion term, vibrational entropy or narrowing of the gap by vibrations.", "lab_check": {"result": "This kind missed most of the marks that were set before it was compared with measurements. Only its levels passed. The figures are HSE06's, mostly for Si, Ge and GaN, and no gate oxide or silicon nitride was checked.", "levels": "Passed in HSE06 and DD-r²SCAN, and missed in the other two. 55 of 57 were found, and missed by 0.13 eV on average (10% of the gap), and by up to 0.67. DD-r²SCAN's missed by 0.13, HISS's by 0.18 and r²SCAN's by 0.28. Differences within a host missed by 0.14 eV, which is 90% of their mean size, though those over 0.2 eV had the right sign in 93% of pairs. The only three in oxides (Ga₂O₃ and ZnO) were all about 0.4 eV too shallow (34 to 71% of their depth). HSE06's gaps of GaN and AlN are 8% too narrow, and the other hybrids' 5 to 16% too wide. Oxides' gaps may be further off.", "relaxation_energies": "Missed. 20 were too large by 0.17 eV on average (53% of the measured mean), as an offset and not a factor, and the other hybrids' were larger still. In GaN about 0.07 eV of that comes from how the measured ones are defined. Changes within a host were good to 28%, and those over 0.1 eV had the right sign in 96% of pairs. Ten phonon energies were 37% too low, largely as they leave out the ions beyond the cell.", "light": "Missed. All 16 energies were too low, by 0.45 eV on average (17%; DD-r²SCAN's missed by 12% and HISS's by 11%) and by up to 1.3 in ZnO, though changes over 0.2 eV within a host all had the right sign. Ten widths in GaN were within 11% on average, but their order was unreliable.", "cross_sections": "Missed badly. 30 of 44 got a value. The 16 that release under three times their relaxation energy were off by a median factor of 10, and by up to 10⁵. The other 14 were off by a median factor of about 6,000, and by up to 10¹⁰ or more, nearly all too low, as were all 7 at attractive centres.", "barriers": "Missed. The cross-sections' own had a value for only 11, which missed by 0.02 eV on average, or as much as their size. Of the 16 classical barriers on the curves, 8 were under 0.1 eV, and the rest were 0.12 to 2.3 eV. So a high barrier or a small cross-section here doesn't show that the real capture is slow."}, "known_error": "A random sample, of 69 levels of 25 defects, was repeated in HSE06 in a cell about twice as large, at one k-point. In gaps over 2 eV the levels moved by 0.3% of the gap on average, the relaxation energies by 1.5% of their mean and the barriers by 5% of theirs. In narrower gaps those were 1.3%, 7% and 27%, the last mostly in a few cases. Cross-sections typically moved under twofold, but at worst by over 10⁵ (in Ge). By the later, fuller set of those repeats, about one in nine distances between the minima, and one in seven Huang–Rhys factors, moved by 10% or more. Searching 26 crossings in all coordinates changed their barriers by about 20% of their mean, and lowered 5 by over 0.1 eV. In a small cell, VASP's HSE06 repeated 172 sums of the two relaxation energies to 0.3% of their mean in the wider gaps, and to 0.5% in the narrower. In one more it ended in another electronic state, and was 55% higher. A barrier that rests on an extended curve is rough. Searching 61 defects again, with three times the random moves, found a lower state at 7 of their 183 stable charges (4%).", "definitions": "Q is the mass-weighted distance along the straight line from the higher charge's minimum (x = 0) to the lower's (x = 1). A charge's relaxation energy is its energy at the other's structure above its own minimum. Its phonon energy is from the cell's curvature along Q about that minimum, and its Huang–Rhys factor counts the phonons in its relaxation. A barrier on the curves is the least classical energy at which the two states meet, with the carrier at its band's edge. Tunnelling or a crossing off the line can make a real activation energy far lower, and a repulsive centre's field adds to it. Marcus's is (released − λ)²/4λ, for the mean relaxation energy λ, where the two are within twofold. A capture is inverted if it releases more than the final charge's relaxation energy. Light's energies are vertical ones, between the level and that band's edge. They're given where they lie in the gap and both charges keep the carrier on the defect, and don't show that it glows. A width is at half height, for a Gaussian. It takes one vibration along the line for all those in the cell, and so is narrower than they would give wherever soft and stiff ones both take part. A cross-section is for direct capture by many phonons alone, into one final structure, and is the coefficient over √(3kT/m), with the density-of-states mass. It leaves out capture through excited or hydrogen-like states, other vibrations, Auger capture and light, so a real one can be far larger. The carrier is taken to be in its band, though many oxides trap holes by themselves. A host's atom between the sites, with an empty site beside it, has sometimes just swung aside by about 1 Å, with its bonds whole. A small v is a vacancy.", "notes_with_values_in_HSE06_unless_they_name_another_method": ["In this host HSE06 traps a hole with no defect, about 0.11 eV from its band's edge. So a defect binds one only by as much as its level is deeper than that.", "Some of these results are doubtful; see the notes after them."], "band_gap_eV": {"HSE06": 5.72, "DD-r²SCAN": 6.58, "HISS": 6.58, "r²SCAN": 4.59}, "level_above_valence_band_eV": {"HSE06": 2.8, "DD-r²SCAN": 3.32, "HISS": 3.42, "r²SCAN": 2.11}, "distance_between_the_minima_u½Å": {"HSE06": 3.64, "DD-r²SCAN": 3.68, "HISS": 3.7, "r²SCAN": 3.65}, "longest_move_of_an_atom_Å": {"HSE06": 0.52, "DD-r²SCAN": 0.53, "HISS": 0.58, "r²SCAN": 0.49}, "part_of_each_relaxation_energy_from_ions_beyond_the_cell_eV": 0.28, "states": [{"charge": -1, "net_spin_μB": 1, "structure_in_HSE06": "One H lies between the sites, with 2 Hf at 1.99 Å and 4 O at 2.14 to 2.26 Å. One H lies between the sites, with 1 O at 1.80 Å and 1 Hf at 2.13 Å. Those two atoms are 4.74 Å apart.", "relaxation_energy_eV": {"HSE06": 1.53, "DD-r²SCAN": 1.71, "HISS": 1.85, "r²SCAN": 1.27}, "phonon_energy_meV": {"HSE06": 30, "DD-r²SCAN": 31, "HISS": 32, "r²SCAN": 28}, "Huang_Rhys_factor": {"HSE06": 46.0, "DD-r²SCAN": 50.0, "HISS": 53.0, "r²SCAN": 38.0}}, {"charge": -2, "net_spin_μB": 0, "structure_in_HSE06": "One H lies between the sites, with 2 Hf at 1.98 to 1.99 Å and 4 O at 2.13 to 2.27 Å. One H lies between the sites, with 2 Hf at 1.96 to 2.00 Å and 4 O at 2.14 to 2.24 Å. Those two atoms are 4.83 Å apart.", "relaxation_energy_eV": {"HSE06": 2.01, "DD-r²SCAN": 2.07, "HISS": 2.13, "r²SCAN": 1.91}, "phonon_energy_meV": {"HSE06": 38, "DD-r²SCAN": 39, "HISS": 40, "r²SCAN": 37}, "Huang_Rhys_factor": {"HSE06": 49.0, "DD-r²SCAN": 50.0, "HISS": 49.0, "r²SCAN": 47.0}}], "electron_capture": {"reaction": "H_i–H_i(-1) + e⁻ → H_i–H_i(-2)", "centre": "repulsive", "energy_released_eV": {"HSE06": 2.92, "DD-r²SCAN": 3.26, "HISS": 3.16, "r²SCAN": 2.48}, "barrier_on_the_curves_eV": {"r²SCAN": 0.06}, "Marcus's_barrier_eV": {"HSE06": 0.18, "DD-r²SCAN": 0.25, "HISS": 0.17, "r²SCAN": 0.13}, "emitted_light_eV": {"HSE06": 0.9, "DD-r²SCAN": 1.19, "HISS": 1.03, "r²SCAN": 0.57}, "its_width_at_0_K_eV": {"HSE06": 0.61, "DD-r²SCAN": 0.61, "HISS": 0.61}, "absorbed_light_that_frees_the_carrier_eV": {"HSE06": 4.45, "DD-r²SCAN": 4.97, "HISS": 5.01, "r²SCAN": 3.74}, "doubts_on_the_cross_section": "In r²SCAN the curves cross close to the minimum at which the coupling was taken, where a coupling that is linear in the move vanishes, so the cross-section may be off tenfold or more, mostly by being too small. With the coupling at H_i–H_i(-2) instead, HSE06 gives 1.1e-18 cm², though that coupling may be another orbital's.", "direct_multiphonon_cross_section_at_300_K_cm²": {"HSE06": 6.7e-21, "DD-r²SCAN": 5.3e-22, "HISS": 2.3e-21, "r²SCAN": 3.7e-20}, "its_range_among_the_hybrids_in_decades": 1.1, "in_HSE06": {"coupling_eV_per_u½Å": 0.0051, "coupling_taken_at": "H_i–H_i(-1)", "Sommerfeld_factor_at_300_K": 0.009, "coefficient_at_300_K_cm³_per_s": 6.3e-14, "cross_section_cm²": {"150 K": 4.4e-22, "450 K": 3.2e-20}, "its_activation_energy_near_300_K_eV": 0.1}}, "hole_capture": {"reaction": "H_i–H_i(-2) + h⁺ → H_i–H_i(-1)", "centre": "attractive", "energy_released_eV": {"HSE06": 2.8, "DD-r²SCAN": 3.32, "HISS": 3.42, "r²SCAN": 2.11}, "barrier_rests_on_an_extended_curve_in": "HSE06, DD-r²SCAN and HISS", "barrier_on_the_curves_eV": {"r²SCAN": "not found, as the level stops moving"}, "Marcus's_barrier_eV": {"HSE06": 0.15, "DD-r²SCAN": 0.27, "HISS": 0.26, "r²SCAN": 0.04}, "emitted_light_eV": {"HSE06": 1.27, "DD-r²SCAN": 1.61, "HISS": 1.57, "r²SCAN": 0.84}, "its_width_at_0_K_eV": {"HISS": 0.56, "r²SCAN": 0.41}, "absorbed_light_that_frees_the_carrier_eV": {"HSE06": 4.82, "DD-r²SCAN": 5.39, "HISS": 5.55, "r²SCAN": 4.01}, "doubts_on_the_cross_section": "An attractive centre often captures much faster through its hydrogen-like states.", "direct_multiphonon_cross_section_at_300_K_cm²": {"HSE06": 5.5e-16, "DD-r²SCAN": 1e-17, "HISS": 1.5e-18}, "its_range_among_the_hybrids_in_decades": 2.6, "in_HSE06": {"coupling_eV_per_u½Å": 0.018, "coupling_taken_at": "H_i–H_i(-1)", "Sommerfeld_factor_at_300_K": 30.0, "coefficient_at_300_K_cm³_per_s": 3.6e-09, "cross_section_cm²": {"150 K": 3e-16, "450 K": 1.2e-15}, "its_activation_energy_near_300_K_eV": 0.04}}, "agreement_between_methods": {"the_level_lies": {"in the gap's lower half": "HSE06 and r²SCAN", "in the gap's upper half": "DD-r²SCAN and HISS"}, "the_lower_barrier_on_the_curves_is": {"the electron's": "HSE06, DD-r²SCAN and HISS"}, "the_electron's_capture_is": {"inverted": "HSE06, DD-r²SCAN, HISS and r²SCAN"}, "the_hole's_capture_is": {"inverted": "HSE06, DD-r²SCAN, HISS and r²SCAN"}, "range_of_λ_among_the_hybrids_as_percent_of_its_mean": 12}, "atoms_in_HSE06": {"orbital_that_takes_the_carrier": "By Löwdin's projections at x = 0.4 and one k-point, which can make like atoms differ, it has 40% on H2 (mostly s), 15% on Hf3 (mostly d), 12% on O1 (mostly p) and 6% on O7 (mostly p), and 2% on the half of the atoms that is furthest from the defect.", "bonds_and_near_distances_that_change_most_Å_from_-1_to_-2": ["Hf4–H2 2.507 → 1.996", "Hf5–H2 3.004 → 2.567", "Hf3–H2 2.129 → 1.964", "O11–Hf4 2.139 → 2.275", "Hf6–O9 2.222 → 2.092", "O10–Hf4 2.220 → 2.339"], "columns": "atom | place at x = 0, in Å from the defect's middle | move to x = 1, in Å | moments at x = 0 and 1, in μB | Bader charges likewise", "nearest_atoms": ["H1 | 0.71 -1.43 1.75 | 0.02 -0.01 0.02 | 0.00 0.00 | -0.53 -0.53", "H2 | -0.71 1.43 -1.75 | -0.43 -0.27 -0.08 | 0.38 0.00 | -0.04 -0.53", "O1 | -0.04 0.57 -3.19 | 0.18 -0.17 -0.20 | 0.15 0.00 | -1.32 -1.35", "Hf1 | 1.20 -1.34 -0.17 | 0.00 -0.02 0.02 | 0.01 0.00 | 2.69 2.69", "Hf2 | 0.74 -3.35 2.25 | 0.00 -0.01 0.02 | 0.00 0.00 | 2.70 2.69", "Hf3 | -1.68 1.26 0.13 | 0.00 -0.01 -0.08 | 0.14 0.00 | 2.71 2.69", "O2 | -0.62 -2.18 3.25 | 0.00 0.00 0.00 | 0.00 0.00 | -1.35 -1.35", "O3 | 2.56 -2.45 1.30 | 0.01 -0.01 0.01 | 0.00 0.00 | -1.40 -1.40", "O4 | 1.94 0.23 1.09 | 0.00 -0.01 0.00 | 0.00 0.00 | -1.40 -1.40", "O5 | 0.46 3.20 -2.18 | -0.01 -0.03 0.00 | 0.03 0.00 | -1.36 -1.37", "O6 | -2.39 2.78 -1.25 | -0.03 0.04 0.01 | 0.05 0.00 | -1.40 -1.40", "O7 | -0.57 -0.37 -0.47 | -0.03 -0.08 0.09 | 0.07 0.00 | -1.35 -1.35", "O8 | 0.11 -3.03 0.28 | 0.02 -0.03 0.02 | 0.00 0.00 | -1.35 -1.35", "O9 | -2.85 0.21 -1.48 | -0.19 -0.06 0.04 | 0.03 0.00 | -1.41 -1.40", "Hf4 | -1.25 -0.93 -2.43 | 0.04 0.16 0.07 | 0.02 0.00 | 2.77 2.70", "Hf5 | -3.48 1.69 -2.89 | 0.04 -0.01 0.03 | 0.01 0.00 | 2.77 2.76", "O10 | -2.35 -2.46 -1.26 | -0.02 -0.01 0.01 | 0.00 0.00 | -1.41 -1.41", "Hf6 | -3.91 -1.33 -0.28 | -0.01 -0.01 0.01 | 0.00 0.00 | 2.77 2.76", "O11 | -1.92 -2.37 -3.86 | -0.01 0.04 0.01 | 0.00 0.00 | -1.41 -1.41"]}, "curves_in_HSE06": {"columns": "x | Q in u½Å | the cell's energy in eV above its own minimum, of H_i–H_i(-1) | of H_i–H_i(-2). Brackets mark a point that the curve leaves out, as one charge's electrons are changing their state there or before it, and a dash one that wasn't obtained.", "points": ["-1.32 | -4.78 | 2.586 | (6.098)", "-0.97 | -3.54 | 1.405 | (4.792)", "-0.65 | -2.36 | 0.611 | 3.682", "-0.32 | -1.17 | 0.145 | 2.668", "0.00 | 0.00 | 0.000 | 1.727", "0.20 | 0.73 | 0.054 | 1.185", "0.40 | 1.45 | 0.216 | 0.710", "0.60 | 2.18 | 0.485 | 0.334", "0.80 | 2.91 | 0.859 | 0.088", "1.00 | 3.64 | (1.250) | 0.000", "1.26 | 4.56 | (1.513) | 0.159", "1.49 | 5.42 | – | 0.615", "1.73 | 6.29 | – | 1.410", "1.98 | 7.19 | – | 2.602"]}, "host_crystal": {"primitive_cell_Å": ["5.1136 0.0000 -0.0068", "0.0000 5.1816 0.0000", "-0.8647 0.0000 5.2237"], "supercell_matrix": [[-1, 2, -1], [1, 2, 1], [2, -1, -1]], "nearest_image_Å": 12.4, "means_over_directions_in_r²SCAN": {"optical_permittivity": 4.55, "static_permittivity": 17.6, "mean_longitudinal_optical_phonon_meV": 83}, "masses_of_one_band_and_valley_in_HSE06": {"electron": {"density_of_states": 1.6, "harmonic_mean": 1.3}, "hole": {"density_of_states": 3.1, "harmonic_mean": 2.7}}}, "notes_on_the_results": {"notes_with_values_in_HSE06_unless_they_name_another_method": ["This H_i–H_i(-1) lies 0.91 eV above the lowest that was found at that charge, and so is metastable. The level between the two charges' lowest states is at 3.71 eV from the valence band's edge.", "In H_i–H_i(-1) the parts have moved apart.", "In the search for starts this pair at -2 lay above its separated parts at every Fermi level, so there it isn't bound, and would last only while they can't move.", "In HSE06 and DD-r²SCAN the carrier changes its orbital on the defect between the minima. The curves keep to one orbital, so barriers beyond that change are less sure.", "In r²SCAN the level stops moving along the line before it reaches the valence band. An excited state, which an extended curve may follow, or other motions could still take it there, so this doesn't show that holes are captured slowly.", "In r²SCAN the carrier moves to other atoms on the way to the valence band, and the curves follow it. Its first orbital might still reach the band."]}, "run_times": ["HSE06 relaxation and search for lower electronic states in our DFT code, 4 runs (146 atoms): 26 to 43 s each on one H200.", "HSE06 in our DFT code: both charges' relaxations, the points of both curves, and the searches for lower electronic states (146 atoms): 208 s on one H200.", "HSE06 relaxation of the perfect supercell, and band edges in the primitive cell, in our DFT code (144 atoms): 19 s on one H200.", "HSE06 electron–phonon couplings with the band edges in our DFT code (146 atoms): 164 s on one H200.", "DD-r²SCAN in our DFT code: both charges' relaxations, the points of both curves, and the searches for lower electronic states (146 atoms): 305 s on one H200.", "DD-r²SCAN relaxation of the perfect supercell, and band edges in the primitive cell, in our DFT code (144 atoms): 17 s on one H200.", "HISS in our DFT code: both charges' relaxations, the points of both curves, and the searches for lower electronic states (146 atoms): 277 s on one H200.", "HISS relaxation of the perfect supercell, and band edges in the primitive cell, in our DFT code (144 atoms): 49 s on one H200.", "r²SCAN in our DFT code: both charges' relaxations, the points of both curves, and the searches for lower electronic states (146 atoms): 1,254 s on 32 vCPUs (Intel Xeon).", "r²SCAN relaxation of the perfect supercell, and band edges in the primitive cell, in our DFT code (144 atoms): 20 s on 32 vCPUs (AMD EPYC)."]}